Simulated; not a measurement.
{"material": "amorphous Si₇₉Zr₁₆Al₅ oxynitride with 46% N", "family": "silicate glasses and oxynitrides", "design": {"base": "Si", "second": "Al", "second_percent": 5, "third": "Zr", "third_percent": 16, "fourth": null, "fourth_percent": 0, "nitrogen": 46}, "nominal_atomic_percent": {"Al": 1.92, "N": 28.35, "O": 33.28, "Si": 30.32, "Zr": 6.14}, "method": "One cell of this glass, which learned potentials quenched from the melt and DFT then relaxed. One cell's values scatter about the glass's. Springs kept the hot anions from pairing. So fast a quench leaves more disorder than a real glass has, and the composition may really crystallise or unmix. VASP then calculated the cells in r²SCAN+rVV10 at one k-point, without spin. A learned potential proposes how the ions follow a strain or a field, and directions in which it slides are pinned. That can leave one cell's modulus a fifth too high. The moduli are Voigt's averages, an upper bound. Neighbours are counted within 1.32 times the cation's usual distance to its three nearest anions, and their means are over the cations. The mean bond length averages each kind of bond's median. The formation energy is from the elements' crystals and molecules, with no correction. The electrons' responses are plain r²SCAN's. The spectrum is of independent electrons on a finer mesh, with the empty bands raised by HSE06's shift. Tauc's line is fitted where α is 30,000 to 200,000 per cm, and no gap is given where it ends well below the cells' lowest transitions. The index is at 633 nm, from ε∞ in a finite field, with that spectrum's dispersion.", "check_against_measurements": {"summary": "Against measurements on dense films and bulk glasses of oxides and oxynitrides, this method's mean error, and its root-mean-square error in a change, were: density 1% low and 5% (45 cases); Young's modulus 18% low and 21% (29 cases); index 1% high and 3% (34 cases); dielectric constant κ 3% low and 37% (76 cases); Tauc gap 13% low and 23% (31 cases, and 1 with no value). Over amorphous materials of all sorts, they were 1% high and 2% for 50 bond lengths, and 1% high and 13% for 53 coordination numbers. No formation energy or thermal conductivity was compared.", "properties": {"density": {"bar": "met", "least_change_taken_as_resolved": "12%"}, "Young's modulus": {"bar": "missed, with an error in a change of 21% (23% among films), against a bar of 11% and 64% for predicting no change", "least_change_taken_as_resolved": "26%"}, "refractive index": {"bar": "missed, with an error in a change of 4.1% among films, against a bar of 3.5% and 19% for predicting no change", "least_change_taken_as_resolved": "7%"}, "dielectric constant κ": {"bar": "missed, with an error in a change of 37% (45% among films), against a bar of 15% and 90% for predicting no change", "least_change_taken_as_resolved": "45%"}, "Tauc gap": {"bar": "missed, with an error in a change of 23%, against a bar of 9% and 39% for predicting no change", "least_change_taken_as_resolved": "26%"}, "mean bond length": {"bar": "missed, with an error in a change of 2.7% among films, against a bar of 2% and 22% for predicting no change", "least_change_taken_as_resolved": "4%"}, "mean coordination number": {"bar": "missed, with an error in a change of 13% (15% among films), against a bar of 10% and 69% for predicting no change", "least_change_taken_as_resolved": "17%"}}}, "atoms_in_the_cell": {"Al": 2, "N": 28, "O": 33, "Si": 30, "Zr": 6}, "density_g_per_cm3": 3.204, "youngs_modulus_gpa": 154.373, "mean_coordination": 4.211, "mean_bond_length_angstrom": 1.798, "formation_energy_ev_per_atom": -2.105, "static_dielectric_constant": 8.077, "refractive_index": 1.881, "tauc_gap_ev": 3.723, "bulk_modulus_gpa": 100.552, "shear_modulus_gpa": 62.041, "electronic_dielectric_constant": 3.434, "hse06_gap_between_levels_at_gamma_ev": 3.51, "failures": [], "structure_from_the_learned_potential": {"cubic_cell_side_angstrom": 10.724, "positions_angstrom": {"Al": [[0.564, 9.621, 5.262], [10.143, 5.146, 2.829]], "N": [[3.334, 3.728, 7.375], [7.562, 5.025, 9.763], [5.591, 2.865, 10.486], [10.327, 8.639, 8.637], [1.209, 5.294, 5.997], [7.489, 9.04, 7.865], [1.642, 6.392, 0.433], [6.309, 0.577, 9.083], [4.753, 8.821, 4.565], [7.342, 6.416, 1.515], [0.911, 6.142, 3.187], [10.101, 9.664, 3.887], [4.961, 8.676, 1.847], [7.951, 2.269, 0.03], [9.282, 4.423, 1.366], [9.034, 2.1, 2.838], [1.491, 8.008, 5.333], [10.013, 2.132, 5.593], [1.048, 1.456, 3.249], [10.695, 2.206, 0.467], [1.104, 0.303, 9.364], [9.416, 8.187, 1.527], [3.371, 2.342, 4.793], [1.255, 8.624, 1.74], [10.537, 10.451, 6.748], [3.845, 3.08, 2.021], [9.542, 6.363, 10.161], [5.442, 6.271, 3.655]], "O": [[7.276, 10.353, 4.679], [5.306, 1.806, 6.72], [6.239, 6.64, 6.172], [8.756, 6.685, 7.577], [8.1, 4.18, 5.403], [3.716, 0.558, 3.149], [9.685, 4.405, 8.035], [7.586, 8.422, 3.458], [10.583, 3.893, 3.975], [2.261, 0.854, 0.921], [5.094, 5.218, 1.091], [3.728, 6.238, 6.07], [9.024, 6.286, 3.584], [2.151, 9.341, 7.701], [6.746, 4.061, 2.837], [9.808, 1.709, 8.405], [8.741, 8.49, 5.844], [5.811, 1.686, 3.708], [3.415, 1.646, 9.384], [3.166, 7.045, 2.869], [2.165, 10.501, 5.17], [2.431, 6.021, 8.452], [1.269, 3.036, 8.977], [3.557, 9.777, 10.314], [3.367, 4.318, 10.139], [4.012, 7.152, 10.279], [7.01, 3.063, 8.211], [6.179, 0.398, 1.255], [7.894, 1.081, 6.801], [10.438, 10.635, 1.423], [5.914, 8.824, 10.053], [5.052, 9.288, 7.413], [5.208, 4.14, 5.453]], "Si": [[2.604, 5.3, 6.979], [4.3, 2.208, 3.274], [8.908, 5.601, 8.786], [7.066, 3.452, 9.789], [8.568, 9.36, 4.429], [1.779, 7.06, 2.029], [9.172, 2.729, 1.16], [2.835, 6.054, 10.056], [6.151, 5.471, 2.305], [4.57, 7.721, 3.206], [5.212, 5.768, 5.295], [8.975, 8.313, 7.62], [8.374, 7.31, 2.509], [2.451, 1.014, 4.164], [6.461, 1.335, 10.706], [9.563, 1.108, 6.891], [10.388, 2.258, 3.91], [0.662, 9.882, 8.14], [4.269, 2.939, 6.129], [1.223, 6.468, 4.78], [8.413, 5.566, 0.451], [2.644, 0.372, 10.15], [10.522, 9.248, 2.268], [2.877, 3.116, 8.934], [0.787, 1.115, 1.525], [4.559, 8.58, 0.172], [0.261, 1.838, 9.521], [4.505, 3.753, 0.705], [6.177, 9.626, 8.693], [6.619, 1.592, 7.704]], "Zr": [[9.931, 4.2, 6.084], [5.699, 10.285, 3.052], [6.496, 8.582, 6.035], [3.214, 8.78, 6.139], [7.51, 2.822, 4.105], [0.042, 7.855, 10.613]]}}, "structure_relaxed_by_dft": {"cubic_cell_side_angstrom": 10.701, "positions_angstrom": {"Al": [[0.578, 9.6, 5.25], [10.107, 5.131, 2.832]], "N": [[3.329, 3.72, 7.357], [7.546, 5.015, 9.739], [5.564, 2.853, 10.464], [10.325, 8.612, 8.603], [1.192, 5.286, 5.982], [7.484, 9.002, 7.856], [1.624, 6.379, 0.423], [6.294, 0.562, 9.062], [4.757, 8.798, 4.558], [7.323, 6.414, 1.518], [0.901, 6.119, 3.168], [10.086, 9.661, 3.878], [4.952, 8.65, 1.851], [7.922, 2.27, 0.026], [9.255, 4.424, 1.362], [9.004, 2.098, 2.824], [1.491, 7.986, 5.327], [9.944, 2.13, 5.57], [1.044, 1.456, 3.239], [10.665, 2.214, 0.464], [1.097, 0.303, 9.345], [9.399, 8.182, 1.53], [3.362, 2.338, 4.782], [1.272, 8.613, 1.742], [10.53, 10.444, 6.724], [3.793, 3.096, 2.021], [9.493, 6.384, 10.134], [5.436, 6.248, 3.661]], "O": [[7.264, 10.357, 4.677], [5.275, 1.776, 6.705], [6.212, 6.62, 6.194], [8.773, 6.647, 7.525], [8.063, 4.208, 5.409], [3.708, 0.559, 3.13], [9.686, 4.381, 8.043], [7.565, 8.422, 3.456], [10.557, 3.88, 3.974], [2.269, 0.871, 0.903], [5.099, 5.203, 1.085], [3.707, 6.202, 6.036], [8.998, 6.283, 3.591], [2.162, 9.33, 7.687], [6.744, 4.04, 2.834], [9.778, 1.706, 8.388], [8.724, 8.476, 5.833], [5.799, 1.699, 3.691], [3.42, 1.629, 9.337], [3.154, 7.011, 2.885], [2.171, 10.481, 5.162], [2.429, 6.008, 8.429], [1.274, 3.03, 8.961], [3.557, 9.748, 10.284], [3.353, 4.309, 10.118], [4.002, 7.128, 10.262], [6.97, 3.059, 8.176], [6.147, 0.392, 1.244], [7.865, 1.07, 6.788], [10.428, 10.62, 1.406], [5.916, 8.776, 10.04], [5.057, 9.264, 7.398], [5.217, 4.113, 5.447]], "Si": [[2.585, 5.283, 6.96], [4.291, 2.22, 3.261], [8.89, 5.59, 8.763], [7.033, 3.449, 9.755], [8.558, 9.361, 4.424], [1.776, 7.041, 2.024], [9.143, 2.73, 1.156], [2.824, 6.037, 10.033], [6.146, 5.454, 2.31], [4.56, 7.695, 3.205], [5.206, 5.743, 5.293], [8.967, 8.282, 7.598], [8.355, 7.309, 2.51], [2.446, 1.013, 4.152], [6.443, 1.326, 10.675], [9.532, 1.104, 6.875], [10.352, 2.248, 3.897], [0.67, 9.87, 8.113], [4.257, 2.924, 6.113], [1.241, 6.451, 4.755], [8.384, 5.565, 0.45], [2.646, 0.365, 10.114], [10.514, 9.241, 2.263], [2.881, 3.104, 8.913], [0.797, 1.13, 1.514], [4.555, 8.553, 0.182], [0.256, 1.841, 9.504], [4.492, 3.744, 0.71], [6.173, 9.585, 8.684], [6.589, 1.576, 7.687]], "Zr": [[9.895, 4.206, 6.085], [5.691, 10.27, 3.043], [6.494, 8.554, 6.018], [3.221, 8.751, 6.127], [7.501, 2.814, 4.129], [0.046, 7.843, 10.583]]}}, "run_times": ["melt and quench on the learned potential PET-MAD-S 1.6, 6 runs (99 atoms): 2,876 to 6,557 s each on 4 vCPUs (AMD EPYC, Intel Xeon).", "r²SCAN+rVV10 relaxation in VASP, 6 runs (99 atoms): 186 to 415 s each on 16 vCPUs (AMD EPYC, Intel Xeon).", "r²SCAN response to a field in VASP, 4 runs (99 atoms): 745 to 1,683 s each on 16 vCPUs (AMD EPYC, Intel Xeon).", "r²SCAN+rVV10 force constants in VASP, 4 runs (99 atoms): 307 to 394 s each on 16 vCPUs (Intel Xeon).", "r²SCAN+rVV10 elastic constants in VASP, 5 runs (99 atoms): 519 to 635 s each on 16 vCPUs (AMD EPYC, Intel Xeon).", "HSE06 levels in VASP, 4 runs (99 atoms): 101 to 178 s each on 16 vCPUs (AMD EPYC, Intel Xeon).", "r²SCAN optical spectrum in VASP, 4 runs (99 atoms): 410 to 584 s each on 16 vCPUs (AMD EPYC, Intel Xeon).", "r²SCAN+rVV10 elastic constants in VASP, with no result: 1,055 s on 16 vCPUs (AMD EPYC)."]}